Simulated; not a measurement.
{"formula": "Hg4TeS3", "space_group": "Pmn2_1", "property": "phonon spectrum", "method": {"name": "harmonic phonons by finite displacements in r²SCAN+rVV10", "program": "The DFT code for the forces and phonopy 4.13 for the interpolation, with our own scripts for the force constants and sums", "known_error": "In our tests on crystals that r²SCAN makes metals without moments, the entropy at 298 K was typically 2% from the measured one and at worst 13% too low (13 crystals), the highest optical frequency at Γ, without any longitudinal shift, typically 4% and at worst 14% (14), and the zone's boundary wasn't tested."}, "notes": ["The force constants are from frozen waves at 8 distinct wavevectors, on a superlattice that is at least 14 Å across. The softest waves were calculated again with more k-points.", "The electrons are smeared by 0.15 eV, which weakens any anomaly that comes from the Fermi surface.", "The sums over the modes are given whether or not the crystal survives to each temperature, and leave out anharmonicity, thermal expansion and the electrons' part.", "The k-points can move a metal's low modes far: in our tests a denser mesh raised one by half in one metal, and made a large imaginary one real in another.", "An instability that the Fermi surface causes between the calculated wavevectors could be missed, as could a weak one to a uniform strain.", "The Debye temperature is that of a Debye spectrum with the same mean frequency, and can lie far from the usual one, which rests on the sound waves.", "Wavevectors q are in the reciprocal axes of the conventional cell.", "The values leave out spin–orbit coupling."], "caution": "Some of these results are doubtful; see the notes after them.", "structure": {"cell": {"a": 8.534, "b": 7.395, "c": 7.014}, "sites": [["Hg", "2a", 0, 0.1493, 0], ["Hg", "2a", 0, 0.8071, 0.4663], ["Hg", "4b", 0.2368, 0.656, 0.9555], ["Te", "2a", 0, 0.1641, 0.5985], ["S", "2a", 0, 0.8191, 0.0993], ["S", "4b", 0.2459, 0.3345, 0.0929]], "relaxed_in": "r²SCAN+rVV10", "starting_structure": "a calculated one from the Alexandria database"}, "values": {"has_imaginary_modes": null, "highest_frequency_cm-1": 276, "optical_frequencies_at_gamma_cm-1": [10, 14, 18, 18, 20, 25, 26, 26, 29, 29, 30, 31, 33, 34, 77, 79, 84, 84, 88, 91, 94, 121, 123, 123, 129, 129, 130, 199, 205, 205, 207, 223, 232, 233, 238, 244, 252, 252, 258, 261, 262, 269, 270, 274, 274], "frequencies_at_zone_boundary_cm-1": {"q = (0, 1/2, 0)": [6, 13, 14, 17, 18, 19, 20, 21, 22, 25, 25, 27, 31, 31, 32, 33, 61, 62, 80, 82, 86, 86, 94, 94, 125, 127, 127, 128, 131, 138, 207, 209, 210, 220, 227, 234, 235, 244, 246, 250, 251, 252, 255, 262, 268, 271, 271, 275], "q = (0, 0, 1/2)": [14, 14, 17, 17, 18, 18, 19, 19, 20, 20, 21, 21, 28, 28, 33, 33, 68, 68, 86, 86, 88, 88, 93, 93, 127, 127, 127, 127, 133, 133, 205, 205, 212, 212, 240, 240, 243, 243, 250, 250, 250, 250, 254, 254, 264, 264, 270, 270], "q = (1/2, 0, 1/2)": [14, 14, 16, 16, 22, 22, 25, 25, 26, 26, 29, 29, 31, 31, 33, 33, 74, 74, 75, 75, 87, 87, 93, 93, 128, 128, 131, 131, 136, 136, 220, 220, 225, 225, 236, 236, 242, 242, 247, 247, 252, 252, 258, 258, 263, 263, 271, 271], "q = (0, 1/2, 1/2)": [14, 14, 18, 18, 19, 19, 20, 20, 22, 22, 25, 25, 28, 28, 31, 31, 77, 77, 80, 80, 91, 91, 91, 91, 129, 129, 130, 130, 135, 135, 213, 213, 232, 232, 232, 232, 240, 240, 243, 243, 251, 251, 258, 258, 260, 260, 267, 267], "q = (1/2, 0, 0)": [15, 15, 21, 21, 22, 22, 24, 24, 28, 28, 30, 30, 31, 31, 33, 33, 53, 53, 80, 80, 87, 87, 90, 90, 124, 124, 129, 129, 137, 137, 212, 212, 216, 216, 239, 239, 243, 243, 248, 248, 251, 251, 259, 259, 271, 271, 275, 275], "q = (1/2, 1/2, 1/2)": [16, 16, 20, 20, 23, 23, 25, 25, 27, 27, 27, 27, 29, 29, 30, 30, 82, 82, 83, 83, 84, 84, 87, 87, 130, 130, 133, 133, 133, 133, 226, 226, 234, 234, 236, 236, 239, 239, 245, 245, 250, 250, 254, 254, 261, 261, 268, 268], "q = (1/2, 1/2, 0)": [18, 18, 18, 18, 23, 23, 25, 25, 27, 27, 29, 29, 31, 31, 33, 33, 70, 70, 72, 72, 85, 85, 93, 93, 126, 126, 131, 131, 136, 136, 217, 217, 221, 221, 233, 233, 238, 238, 244, 244, 253, 253, 264, 264, 266, 266, 274, 274]}, "dispersion_cm-1": {"(ζ, 0, 0)": {"ζ = 0": [0, 0, 0, 10, 14, 18, 18, 20, 25, 26, 26, 29, 29, 30, 31, 33, 34, 77, 79, 83, 84, 88, 91, 94, 121, 123, 123, 129, 129, 130, 199, 205, 205, 207, 223, 232, 233, 238, 244, 252, 252, 258, 261, 262, 269, 270, 274, 274], "ζ = 1/4*": [6, 8, 11, 17, 19, 23, 25, 25, 26, 26, 29, 29, 30, 30, 31, 33, 35, 69, 80, 82, 85, 88, 89, 93, 122, 124, 129, 130, 132, 133, 207, 207, 216, 217, 223, 225, 238, 240, 249, 249, 254, 255, 261, 261, 268, 272, 274, 275], "ζ = 1/2": [15, 15, 21, 21, 22, 22, 24, 24, 28, 28, 30, 30, 31, 31, 33, 33, 53, 53, 80, 80, 87, 87, 90, 90, 124, 124, 129, 129, 137, 137, 212, 212, 216, 216, 239, 239, 243, 243, 248, 248, 251, 251, 259, 259, 271, 271, 275, 275]}, "(0, ζ, 0)": {"ζ = 0": [0, 0, 0, 10, 14, 18, 18, 20, 25, 26, 26, 29, 29, 30, 31, 33, 34, 77, 79, 83, 84, 88, 91, 94, 121, 123, 123, 129, 129, 130, 199, 205, 205, 207, 223, 232, 233, 238, 244, 252, 252, 258, 261, 262, 269, 270, 274, 274], "ζ = 1/4*": [7, 11, 11, 14, 14, 19, 20, 23, 24, 26, 26, 27, 29, 32, 32, 33, 39, 77, 80, 80, 85, 86, 92, 94, 122, 125, 128, 129, 130, 134, 202, 207, 209, 220, 226, 230, 231, 234, 248, 248, 249, 255, 259, 265, 268, 270, 273, 276], "ζ = 1/2": [6, 13, 14, 17, 18, 19, 20, 21, 22, 25, 25, 27, 31, 31, 32, 33, 61, 62, 80, 82, 86, 86, 94, 94, 125, 127, 127, 128, 131, 138, 207, 209, 210, 220, 227, 234, 235, 244, 246, 250, 251, 252, 255, 262, 268, 271, 271, 275]}, "(0, 0, ζ)": {"ζ = 0": [0, 0, 0, 10, 14, 18, 18, 20, 25, 26, 26, 29, 29, 30, 31, 33, 34, 77, 79, 83, 84, 88, 91, 94, 121, 123, 123, 129, 129, 130, 199, 205, 205, 207, 223, 232, 233, 238, 244, 252, 252, 258, 261, 262, 269, 270, 274, 274], "ζ = 1/4*": [10, 12, 13, 15, 16, 19, 19, 21, 23, 24, 24, 26, 27, 31, 31, 34, 44, 80, 83, 83, 86, 88, 90, 95, 124, 125, 127, 129, 131, 131, 201, 206, 207, 219, 222, 234, 236, 241, 246, 249, 251, 257, 259, 260, 264, 268, 272, 276], "ζ = 1/2": [14, 14, 17, 17, 18, 18, 19, 19, 20, 20, 21, 21, 28, 28, 33, 33, 68, 68, 86, 86, 88, 88, 93, 93, 127, 127, 127, 127, 133, 133, 205, 205, 212, 212, 240, 240, 243, 243, 250, 250, 250, 250, 254, 254, 264, 264, 270, 270]}}, "density_of_states": {"bin_width_cm-1": 20, "percent_of_modes": [10, 23, 1, 4, 12, 0, 12, 0, 0, 0, 5, 10, 13, 10]}, "mean_frequency_cm-1": 129, "mean_frequency_by_element_cm-1": {"Hg": 55, "Te": 112, "S": 234}, "debye_temperature_of_the_mean_frequency_K": 248, "widest_gap_cm-1": 61, "branch_groups": [{"branches": 24, "range_cm-1": [0, 95], "kinetic_energy_percent": {"Hg": 91}}, {"branches": 6, "range_cm-1": [121, 138], "kinetic_energy_percent": {"Te": 77, "Hg": 22}}, {"branches": 18, "range_cm-1": [199, 276], "kinetic_energy_percent": {"S": 94}}], "zero_point_energy_meV_per_atom": 24.0, "vibrational_free_energy_meV_per_atom": {"50 K": 20, "100 K": 10, "200 K": -23, "298 K": -68, "600 K": -248, "1000 K": -546}, "vibrational_entropy_J_per_K_mol_atoms": {"50 K": 14.3, "100 K": 24.7, "200 K": 38.9, "298 K": 48.1, "600 K": 65.1, "1000 K": 77.8}, "isochoric_heat_capacity_J_per_K_mol_atoms": {"50 K": 12.2, "100 K": 18.0, "200 K": 22.5, "298 K": 23.8, "600 K": 24.6, "1000 K": 24.8}, "isochoric_specific_heat_at_298_K_J_per_g_K": 0.185, "mean_on_site_force_constant_N_per_m": {"Hg": 65, "Te": 110, "S": 108}, "rms_displacement_along_one_axis_at_298_K_Å": null, "rms_displacement_along_one_axis_at_0_K_Å": null, "rms_displacement_by_axis_at_298_K_Å": null}, "ground_state": {"method": "r²SCAN+rVV10", "program": "dft", "energy_above_hull_meV_per_atom": 46, "magnetic_order": "none"}, "notes_on_the_results": {"notes": ["No mode is imaginary at the wavevectors that were calculated. Between them the interpolation dips to 6i cm⁻¹ in a few modes, which is probably its own error. Calculated directly at q = (1/4, 1/4, 0), where it gave 6i, the lowest mode is 13 cm⁻¹. The interpolation dips at q = (0, 1/8, 1/8) too, where there is no direct result.", "The zone's boundary is listed only where a wave doubles the cell. The softest mode there has 90% of its kinetic energy on Hg. Hg moves furthest.", "The displacements are unsettled and may be far off, and the sums at 50 to 200 K are less sure than the rest, since they rest on the longest waves, which the interpolation makes too soft.", "A mode at Γ or on the zone's boundary is too soft, beside the calculation's noise, to be sure of its frequency or that it's real.", "It's calculated as a metal, without LO–TO splitting, so if the real crystal has a gap, the top of each band of modes may be too low.", "The dispersion's lines are in the reciprocal axes of the conventional cell, and run from Γ up to the wave that doubles the primitive cell. A point with * is interpolated, which is least sure for the lowest branches, and can make a real mode imaginary. Here the interpolation may well make the lowest modes too soft.", "The remaining notes are on the crystal's structure and ground state.", "The ground state's bands, in r²SCAN+rVV10, touch or overlap only slightly, and that functional can close a real gap."]}, "run_times": {"this_property": ["r²SCAN+rVV10 single point, 189 runs: from 23 s (16 atoms, 128 k-points) to 5.4 min (64 atoms, 24 k-points) on 16 vCPUs, summing to 6.2 h.", "phonopy, phonon spectrum and thermal properties from given force constants (16 atoms): 2 s on 4 vCPUs (AMD EPYC).", "phonopy, phonon density of states from given force constants (16 atoms): 3 s on 4 vCPUs (AMD EPYC).", "phonopy, phonon dispersion from given force constants (16 atoms): 3 s on 4 vCPUs (AMD EPYC).", "Together these used 99 vCPU-hours."]}}